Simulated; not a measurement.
{"formula": "EuI2", "space_group": "P2_1/c", "property": "Bader charges", "method": {"name": "r²SCAN+rVV10, with Bader's analysis of the density", "program": "our DFT code", "known_error": "In our tests on over 100 crystals, our DFT code's and VASP's mean charges of an element differed by 0.01 e in the median, and by about 0.3 e at most, in perchlorates, where our DFT code's match a calculation with all the electrons."}, "notes": ["A Bader charge is not an oxidation state: in a salt it's usually smaller, and in an alloy it also counts how the atoms share the space.", "Our own script averages the atoms' charges, and gives any maximum of the density on a bond between two like atoms of a non-metal or metalloid to those atoms.", "The values leave out spin–orbit coupling.", "The remaining notes are on the crystal's structure and ground state.", "r²SCAN can make the volume of a compound of divalent Eu 5% too small.", "r²SCAN puts europium's filled 4f states too high, so the real gap may be much wider than r²SCAN's.", "With spin–orbit coupling a gap in r²SCAN+rVV10 is usually too narrow, so it needn't be nearer the real one than the gap without.", "r²SCAN+rVV10 can choose the wrong magnetic order, or give one to a crystal that really has none."], "values": {"mean_charges_e": {"Eu": 1.48, "I": -0.74}, "mean_basin_volumes_Å3": {"Eu": 22.4, "I": 48.5}}, "structure": {"cell": {"a": 7.501, "b": 8.219, "c": 7.823, "beta": 97.83}, "sites": [["Eu", "4e", 0.2106, 0.055, 0.3079], ["I", "4e", 0.0816, 0.7266, 0.5033], ["I", "4e", 0.4008, 0.1072, 0.7172]], "relaxed_in": "r²SCAN+rVV10", "starting_structure": "a measured one from the Crystallography Open Database"}, "ground_state": {"method": "r²SCAN+rVV10", "program": "our DFT code", "energy_above_hull_meV_per_atom": 0, "magnetic_order": "ferromagnetic"}, "run_times": {"this_property": ["Our DFT code, r²SCAN+rVV10 single point with Bader charges (12 atoms, 128 k-points, spin-polarised): 1.7 min on 16 vCPUs (AMD EPYC)."]}}